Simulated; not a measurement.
{"material": "amorphous Y₀.₆Zr₀.₄O₁.₇ on Si", "family": "amorphous insulators on silicon, germanium and other cubic channels", "design": {"channel": "Si", "host": "Y", "guest": "Zr", "share": 0.4, "nitrogen": 0}, "what": "one cell of amorphous Y₀.₆Zr₀.₄O₁.₇", "formula": "Y22Zr15O63", "method": "Quenched from the melt with the learned potential PET-MAD, which also gave the vibrations, and relaxed with its cell in r²SCAN (our DFT code). The gap with vibrations is from one snapshot, so its difference from the gap at rest is noisy. A gap is at Γ. It passes over one filled level for every 20 anions, and up to as many empty ones that are spread over fewer than ten atoms. The optical permittivity is from r²SCAN in VASP.", "check_against_measurements": {"summary": "This method failed its check, against internal photoemission from one group on 12 channels and photoemission from seven groups on silicon. Between channels, a change in the insulator's conduction edge over the channel's valence edge was 0.68 eV off (root mean square), where 0.5 was allowed and predicting no change gives 0.70. A change of insulator was 0.69 eV off for electrons, against 0.64, and 0.87 for holes, against 0.92. Without silica, both were about twice as far off as predicting no change. Against internal photoemission, the conduction edges of insulators other than silica lay 0.5 eV too low on silicon, on average, and 0.5 eV too high on germanium. Barriers for holes were 0.7 eV too high on average, and Al₂O₃'s and HfO₂'s on silicon 0.9 to 2.3 eV too high. Nine of the alloy channels weren't compared, SiGe among them. The channel's gap, which the barrier for electrons subtracts, is unchecked, as are the density, the permittivity and the bonds.", "properties": {}}, "caveats": ["By our own rule, a cell is partly crystallised if its cations' strongest Bragg peak is over half a perfect crystal's. Glassy ones have 0.15 to 0.4 of it, and some lie between.", "The hybrid's gaps of these glasses can miss those of real films by about 2 eV either way. Silica's is 9.9 eV against a measured 8.9 (Afanas'ev and Stesmans, 2000)."], "quench_ps": 14.1, "partly_crystallised": false, "density_g_cm3": 5.152, "optical_permittivity_zz": 3.979, "gap_ev": {"r2scan": 4.262, "hse06": 5.307, "dielectric_dependent_pbe0": 6.085, "dielectric_dependent_pbe0_with_vibrations": 5.913}, "cations": {"Y": {"anions_around": 6.727, "median_bond_angstrom": 2.327}, "Zr": {"anions_around": 6.133, "median_bond_angstrom": 2.112}}, "largest_force_left_ev_angstrom": 0.067, "structure_from_learned_potential": {"lattice_angstrom": [[11.2, 0.0, 0.0], [0.0, 11.2, 0.0], [0.0, 0.0, 11.2]], "sites_fractional": [["O", 0.6252, 0.9444, 0.9616], ["Y", 0.5592, 0.5535, 0.117], ["Y", 0.6632, 0.6941, 0.3792], ["O", 0.0781, 0.0716, 0.6031], ["Y", 0.3595, 0.717, 0.6117], ["O", 0.9429, 0.6599, 0.7335], ["O", 0.5248, 0.6147, 0.5304], ["Y", 0.5374, 0.2379, 0.2538], ["O", 0.1829, 0.3834, 0.8399], ["Zr", 0.7462, 0.2796, 0.4659], ["Y", 0.7783, 0.9959, 0.3229], ["O", 0.9535, 0.9353, 0.8571], ["O", 0.9424, 0.4492, 0.0019], ["O", 0.4546, 0.9081, 0.329], ["O", 0.1523, 0.8918, 0.955], ["Y", 0.5404, 0.903, 0.1503], ["O", 0.9548, 0.9915, 0.3943], ["O", 0.6636, 0.194, 0.8889], ["Y", 0.0143, 0.1725, 0.4297], ["O", 0.641, 0.077, 0.1849], ["O", 0.2978, 0.6323, 0.4243], ["Y", 0.8347, 0.7289, 0.1283], ["O", 0.9825, 0.6166, 0.1996], ["O", 0.9088, 0.8891, 0.6279], ["O", 0.7041, 0.652, 0.001], ["O", 0.0595, 0.4078, 0.5965], ["O", 0.4954, 0.6467, 0.2827], ["O", 0.4219, 0.1377, 0.4082], ["O", 0.3376, 0.9328, 0.13], ["Zr", 0.0215, 0.0005, 0.0257], ["Zr", 0.0892, 0.5793, 0.061], ["Zr", 0.3164, 0.5114, 0.8162], ["O", 0.421, 0.422, 0.2335], ["O", 0.0866, 0.4136, 0.3482], ["O", 0.7023, 0.828, 0.2409], ["O", 0.661, 0.1272, 0.419], ["Zr", 0.9343, 0.0504, 0.7172], ["O", 0.4511, 0.4115, 0.7325], ["Y", 0.3017, 0.0821, 0.9939], ["O", 0.9603, 0.6983, 0.9729], ["O", 0.1618, 0.833, 0.6858], ["O", 0.2274, 0.679, 0.1258], ["O", 0.1329, 0.128, 0.0882], ["Zr", 0.9182, 0.5466, 0.5827], ["Y", 0.308, 0.7783, 0.9718], ["O", 0.2573, 0.5518, 0.6494], ["Zr", 0.5573, 0.0478, 0.8121], ["Y", 0.4401, 0.2698, 0.5702], ["Y", 0.7471, 0.0827, 0.0284], ["O", 0.2006, 0.897, 0.3542], ["Zr", 0.0528, 0.7745, 0.8213], ["Zr", 0.1704, 0.5064, 0.4849], ["O", 0.7587, 0.0764, 0.7371], ["Y", 0.8999, 0.45, 0.2678], ["O", 0.6953, 0.6678, 0.7559], ["O", 0.0492, 0.6472, 0.4947], ["Zr", 0.129, 0.2737, 0.7108], ["Zr", 0.5336, 0.3354, 0.9284], ["O", 0.6764, 0.4182, 0.8513], ["O", 0.9197, 0.1462, 0.992], ["O", 0.3152, 0.3918, 0.4488], ["O", 0.4833, 0.7392, 0.0538], ["Zr", 0.4443, 0.5056, 0.3905], ["Y", 0.5803, 0.7614, 0.8799], ["O", 0.4099, 0.6804, 0.8021], ["O", 0.9571, 0.2377, 0.783], ["Y", 0.3162, 0.7601, 0.2755], ["O", 0.4319, 0.4841, 0.9641], ["Y", 0.2424, 0.327, 0.2469], ["Y", 0.0548, 0.2875, 0.9775], ["O", 0.7382, 0.5752, 0.2382], ["Y", 0.8325, 0.5596, 0.8783], ["Y", 0.622, 0.5046, 0.6691], ["Y", 0.2728, 0.0178, 0.6965], ["O", 0.1648, 0.1321, 0.8405], ["O", 0.2673, 0.2115, 0.6277], ["O", 0.1553, 0.4119, 0.0972], ["O", 0.8825, 0.9406, 0.1233], ["Y", 0.5261, 0.9863, 0.5009], ["O", 0.4792, 0.0992, 0.6601], ["O", 0.442, 0.1813, 0.9012], ["Zr", 0.774, 0.2713, 0.7552], ["O", 0.1784, 0.6425, 0.8911], ["O", 0.3636, 0.9009, 0.5672], ["O", 0.8668, 0.207, 0.5746], ["O", 0.6476, 0.3033, 0.6296], ["Y", 0.0668, 0.8636, 0.4977], ["O", 0.5702, 0.3697, 0.4208], ["O", 0.8584, 0.247, 0.3178], ["O", 0.3684, 0.1722, 0.173], ["O", 0.8293, 0.4471, 0.7032], ["Zr", 0.3074, 0.0419, 0.2998], ["O", 0.6907, 0.8723, 0.4788], ["O", 0.7793, 0.6591, 0.5366], ["Zr", 0.7511, 0.8072, 0.6385], ["O", 0.3935, 0.9511, 0.8581], ["O", 0.1819, 0.1632, 0.3395], ["O", 0.6034, 0.8865, 0.7153], ["O", 0.8321, 0.448, 0.4504], ["O", 0.6013, 0.345, 0.0932]]}, "structure_after_r2scan": {"lattice_angstrom": [[11.232, -0.02, -0.048], [-0.02, 10.813, -0.059], [-0.048, -0.059, 11.496]], "sites_fractional": [["O", 0.6212, 0.9542, 0.9608], ["Y", 0.5628, 0.549, 0.1195], ["Y", 0.6749, 0.6878, 0.3832], ["O", 0.0787, 0.0786, 0.6109], ["Y", 0.3694, 0.7286, 0.6223], ["O", 0.9646, 0.6461, 0.7422], ["O", 0.5247, 0.6139, 0.5316], ["Y", 0.5328, 0.2365, 0.2566], ["O", 0.1742, 0.3905, 0.8406], ["Zr", 0.7411, 0.2828, 0.4649], ["Y", 0.792, 0.0043, 0.3179], ["O", 0.9589, 0.9438, 0.8524], ["O", 0.9459, 0.4513, 0.9908], ["O", 0.4506, 0.9106, 0.3246], ["O", 0.1529, 0.8934, 0.9604], ["Y", 0.547, 0.8992, 0.1562], ["O", 0.9584, 0.9983, 0.4121], ["O", 0.6643, 0.1904, 0.8532], ["Y", 0.0218, 0.1886, 0.4393], ["O", 0.6417, 0.0763, 0.1888], ["O", 0.3002, 0.6346, 0.4254], ["Y", 0.8386, 0.7261, 0.1329], ["O", 0.9868, 0.6117, 0.1969], ["O", 0.9183, 0.8709, 0.6266], ["O", 0.7065, 0.6497, 0.005], ["O", 0.0578, 0.4042, 0.5947], ["O", 0.5043, 0.6514, 0.2845], ["O", 0.4178, 0.1449, 0.4039], ["O", 0.3416, 0.9267, 0.1273], ["Zr", 0.0081, 0.9929, 0.0283], ["Zr", 0.0876, 0.5777, 0.0567], ["Zr", 0.3142, 0.5116, 0.8166], ["O", 0.4281, 0.4223, 0.2316], ["O", 0.0883, 0.4073, 0.3571], ["O", 0.708, 0.8258, 0.2486], ["O", 0.6572, 0.128, 0.4149], ["Zr", 0.9246, 0.039, 0.7042], ["O", 0.4551, 0.4076, 0.7399], ["Y", 0.2975, 0.0777, 0.9935], ["O", 0.9628, 0.7085, 0.9762], ["O", 0.1716, 0.8342, 0.6945], ["O", 0.2318, 0.669, 0.1248], ["O", 0.1268, 0.1221, 0.0815], ["Zr", 0.9227, 0.559, 0.5863], ["Y", 0.3104, 0.7762, 0.9782], ["O", 0.2659, 0.5521, 0.6492], ["Zr", 0.5508, 0.0368, 0.8038], ["Y", 0.4369, 0.2769, 0.5702], ["Y", 0.7174, 0.1355, 0.0295], ["O", 0.1955, 0.8941, 0.3414], ["Zr", 0.0611, 0.7793, 0.8232], ["Zr", 0.1756, 0.5051, 0.4914], ["O", 0.7443, 0.0169, 0.7159], ["Y", 0.9073, 0.446, 0.2749], ["O", 0.7072, 0.6849, 0.7639], ["O", 0.0545, 0.6512, 0.4963], ["Zr", 0.1232, 0.2722, 0.7155], ["Zr", 0.5312, 0.3372, 0.9094], ["O", 0.6801, 0.4253, 0.847], ["O", 0.9032, 0.1475, 0.0085], ["O", 0.3185, 0.3921, 0.4433], ["O", 0.4882, 0.7322, 0.0555], ["Zr", 0.4471, 0.5113, 0.3896], ["Y", 0.5819, 0.76, 0.8883], ["O", 0.414, 0.6767, 0.8083], ["O", 0.95, 0.2263, 0.7872], ["Y", 0.3146, 0.7559, 0.2738], ["O", 0.4291, 0.4774, 0.9653], ["Y", 0.242, 0.3296, 0.2465], ["Y", 0.0506, 0.281, 0.9754], ["O", 0.7419, 0.5651, 0.2384], ["Y", 0.8375, 0.5668, 0.8782], ["Y", 0.6281, 0.5192, 0.6721], ["Y", 0.2734, 0.0241, 0.6986], ["O", 0.1753, 0.1405, 0.8409], ["O", 0.2634, 0.225, 0.6277], ["O", 0.1457, 0.4043, 0.102], ["O", 0.8987, 0.928, 0.1469], ["Y", 0.5171, 0.9886, 0.4929], ["O", 0.4723, 0.1013, 0.6569], ["O", 0.4467, 0.1735, 0.9028], ["Zr", 0.7774, 0.2809, 0.7416], ["O", 0.1825, 0.642, 0.8941], ["O", 0.3416, 0.9086, 0.5509], ["O", 0.8542, 0.2009, 0.583], ["O", 0.6455, 0.314, 0.6213], ["Y", 0.0828, 0.8704, 0.5], ["O", 0.5761, 0.3743, 0.413], ["O", 0.86, 0.2389, 0.3259], ["O", 0.3623, 0.1725, 0.1723], ["O", 0.8287, 0.4538, 0.7009], ["Zr", 0.3034, 0.0407, 0.2941], ["O", 0.6838, 0.8743, 0.4797], ["O", 0.7745, 0.6604, 0.551], ["Zr", 0.7368, 0.829, 0.6415], ["O", 0.3868, 0.9451, 0.8544], ["O", 0.1768, 0.1627, 0.3363], ["O", 0.5624, 0.867, 0.7021], ["O", 0.8393, 0.4507, 0.4518], ["O", 0.6103, 0.3166, 0.075]]}, "run_times": ["r²SCAN and HSE06 on the channel's crystal in our DFT code (8 atoms): 26 s on 16 vCPUs (Intel Xeon).", "melt, quench and vibrations of the glass with PET-MAD, 6 runs (100 atoms): 1,414 to 1,990 s each on 4 vCPUs (AMD EPYC).", "r²SCAN relaxation of the glass in our DFT code, 6 runs (100 atoms): 198 to 527 s each on 16 vCPUs (AMD EPYC, Intel Xeon).", "levels of the glass in our DFT code, once with HSE06 and twice with dielectric-dependent PBE0, 6 runs (100 atoms): 188 to 588 s each on 16 vCPUs (AMD EPYC, Intel Xeon).", "melt and quench of the insulator on the channel with PET-MAD, 10 runs (212 atoms): 784 to 1,228 s each on 16 vCPUs (AMD EPYC, Intel Xeon).", "r²SCAN relaxation of the stack in our DFT code, 10 runs (212 atoms): 115 to 446 s each on 16 vCPUs (AMD EPYC, Intel Xeon)."]}